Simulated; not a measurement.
{"formula": "V2FeCo", "space_group": "P4/mmm", "property": "plasma frequency and Fermi velocity", "method": {"name": "r²SCAN", "program": "The DFT code and BoltzTraP2 26.3.1", "known_error": "In our tests on 28 metals, its plasma frequencies missed the measured ones by 13% in the median and were mostly too high, most of all in the magnets Fe and FeSn, at 1.7 and 2.6 times the measured."}, "notes": ["BoltzTraP2 interpolated the bands from 384 irreducible k-points. The sums over the Fermi surface are at 300 K, without spin–orbit coupling. The plasma frequency is Drude's, unscreened. All electrons are taken to have one mean free path λ, which isn't calculated. Correlations that make electrons heavier are left out.", "These are the figures of the magnetic order that is given, and can change much with that order.", "The remaining notes are on the crystal's structure and ground state.", "r²SCAN puts the magnetic metals Cr, Fe and Co too low in energy beside many of their compounds, so one that has been made can seem unstable, most of all where that element is among its competing phases.", "r²SCAN can give a metal moments that are too large, or that the real one lacks, and can choose the wrong order."], "structure": {"cell": {"a": 4.069, "c": 2.931}, "sites": [["V", "2e", 0, 0.5, 0.5], ["Fe", "1a", 0, 0, 0], ["Co", "1c", 0.5, 0.5, 0]], "relaxed_in": "r²SCAN", "starting_structure": "a calculated one from the Alexandria database"}, "values": {"plasma_frequency_eV": 4.11, "rms_fermi_velocity_1e5_m_per_s": 3.09, "resistivity_times_mean_free_path_1e-16_ohm_m2": 9.65, "lowest_plasma_frequency_eV": 4.09, "highest_plasma_frequency_eV": 4.15, "resistivity_times_mean_free_path_along_best_axis_1e-16_ohm_m2": 9.56, "resistivity_times_mean_free_path_along_worst_axis_1e-16_ohm_m2": 9.83, "spin_polarisation_of_current_percent": -16}, "ground_state": {"method": "r²SCAN", "program": "dft", "energy_above_hull_meV_per_atom": 94, "magnetic_order": "ferrimagnetic"}, "notes_on_the_results": {"notes": ["The plasma frequency is 4.09 eV in the ab plane and 4.15 along c, with a root mean square of 4.11.", "The resistivity times λ is 9.56 × 10⁻¹⁶ Ω m² in the ab plane and 9.83 along c, with a harmonic mean of 9.65.", "The mean plasma frequency is 2.66 eV for the majority spin and 3.14 eV for the minority spin, which add in squares. In these sums the two spins have 0.37 and 0.45 states per eV and atom, with root-mean-square velocities of 2.98 and 3.17 × 10⁵ m/s. With one relaxation time, the current's spin polarisation is 16%, in favour of the minority spin.", "The remaining notes are on the crystal's structure and ground state.", "The crystal's relaxation began in space group I4/mmm with 8 atoms in the primitive cell, and ended within 0.03 Å of the higher symmetry of space group P4/mmm."]}, "run_times": {"this_property": ["r²SCAN single point with band energies (4 atoms, 4,096 k-points, bands at 150 k-points, spin-polarised): 60 s on 4 vCPUs (Intel Xeon).", "r²SCAN single point with band energies, 2 runs (4 atoms, 4,096 k-points, spin-polarised): 15 s (bands at 384 k-points) and 15 s (bands at 320 k-points) on 16 vCPUs (Intel Xeon).", "BoltzTraP2, band interpolation and Boltzmann transport, 2 runs (4 atoms, 13 bands): 8 s (150 irreducible k-points) and 10 s (384 irreducible k-points) on 4 vCPUs (AMD EPYC).", "Together these used 13 vCPU-minutes."]}}